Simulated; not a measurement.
{"formula": "Sr2NpHfO6", "space_group": "C2/m", "property": "magnetic ground state among collinear orders", "method": {"name": "r²SCAN+U (U = 1 eV on Np)", "program": "dft", "known_error": "Our tests don't give its error for the magnetic order of a compound of Np or Pu, and it can choose the wrong order, or give one to a crystal that really has none."}, "notes": ["The moments are spins alone, and a site's is that within a sphere whose radius is about 0.4 of its atom's shortest bond.", "The values with spin–orbit coupling rest on a further run, with no atom moved and the spins started along c. All the others leave it out. A small change in an actinide's spin doesn't show that the coupling matters little.", "The moments on neptunium are the spins alone, without the orbital moment, which opposes the spin and is usually as large or larger. The real moments on neptunium, and their order, may be quite different, or they may vanish.", "With spin–orbit coupling a gap in r²SCAN+U is usually too narrow, so it needn't be nearer the real one than the gap without."], "caution": "Some of these results are doubtful; see the notes after them.", "values": {"magnetic_order": "antiferromagnetic", "kind_of_order_is_decided_in_this_method": true, "net_moment_μB_per_formula_unit": 0.0, "site_moments_μB": {"Np": [2.6, -2.6]}, "with_spin_orbit": {"sizes_of_spin_moments_μB": {"Np": 2.46}}, "without_it_on_the_same_k_points": {"sizes_of_spin_moments_μB": {"Np": 2.6}}, "list_of_orders": [{"order": "the ground state's order (spins opposed in all of the Np–Np pairs at 5.91 Å and 1/4 at 5.96 Å)", "energy_meV_per_magnetic_atom": -0.6}, {"order": "spins opposed in half of the Np–Np pairs at 5.91 Å and half at 5.96 Å", "energy_meV_per_magnetic_atom": -0.6}, {"order": "spins opposed in none of the Np–Np pairs at 5.91 Å and 3/4 at 5.96 Å", "energy_meV_per_magnetic_atom": -0.5}, {"order": "spins opposed in half of the Np–Np pairs at 5.91 Å and 3/4 at 5.96 Å", "energy_meV_per_magnetic_atom": -0.1}, {"order": "parallel spins", "energy_meV_per_magnetic_atom": 0}]}, "structure": {"cell": {"a": 10.212, "b": 5.956, "c": 5.968, "beta": 125.04}, "sites": [["Sr", "4i", 0.2483, 0, 0.7315], ["Np", "2a", 0, 0, 0], ["Hf", "2d", 0, 0.5, 0.5], ["O", "4i", 0.2598, 0, 0.1611], ["O", "8j", 0.0559, 0.2567, 0.3161]], "relaxed_in": "r²SCAN+U (U = 1 eV on Np)", "starting_structure": "a calculated one from the Open Quantum Materials Database"}, "ground_state": {"method": "r²SCAN+U", "program": "dft", "energy_above_hull_meV_per_atom": 30}, "notes_on_the_results": {"notes": ["By their coarse meshes of k-points, the list's energies can be several meV off.", "The lowest orders that were compared lie within 1 meV per magnetic atom of each other, so in this method the crystal would order only below about 10 K, if at all, unless other pairs of spins couple more strongly.", "Spins are opposed in all of the Np–Np pairs at 5.91 Å and in 1/4 at 5.96 Å.", "This is the lowest state found from seven collinear starts. The list's distances and energies, per Np, are from rougher runs with fewer k-points, on the structure relaxed from parallel spins. With the full k-points, and relaxed only where that promised a gain, this state lies 0.6 meV per Np below parallel spins. Relaxing this order promised next to no gain, so its structure is the one to which the parallel start relaxed. The list leaves out further states, from 0.0 up.", "The electrons with a U may settle in several states, and this is the lowest that a search found in this cell."]}}